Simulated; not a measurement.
{"formula": "MgMnO3", "space_group": "Pnma", "property": "magnetic ground state among collinear orders", "method": {"name": "r²SCAN+U (U = 1.7 eV on Mn)", "program": "dft", "known_error": "On oxides and halides with a U in our tests, it told rightly whether a magnet has a net moment or is an antiferromagnet in 158 of 184, missed measured ordered moments by 0.3 μB on average, and gave an order to 10 of 11 that really have none. Its competing phases and elements may have used any of our builds. Put on one zero, their energies agreed within 0.13 meV per atom in nine of ten, but about one magnetic run in fifty ended in another state."}, "notes": ["The moments are spins alone, and a site's is that within a sphere whose radius is about 0.4 of its atom's shortest bond.", "In our tests on oxides, the gap in r²SCAN with a U missed measured ones by 0.5 eV on average, and was about as often too wide as too narrow."], "caution": "Some of these results are doubtful; see the notes after them.", "structure": {"cell": {"a": 5.142, "b": 7.192, "c": 4.923}, "sites": [["Mg", "4c", 0.0652, 0.25, 0.4815], ["Mn", "4a", 0, 0, 0], ["O", "4c", 0.4469, 0.25, 0.6253], ["O", "8d", 0.194, 0.5648, 0.6882]], "relaxed_in": "r²SCAN+U (U = 1.7 eV on Mn)", "starting_structure": "a calculated one from the Materials Project"}, "values": {"magnetic_order": "antiferromagnetic", "kind_of_order_is_decided_in_this_method": true, "net_moment_μB_per_formula_unit": 0.0, "site_moments_μB": {"Mn": [2.55, -2.55]}, "list_of_orders": [{"order": "the ground state's order (spins opposed in all of the Mn–Mn pairs at 3.56 Å, none at 3.60 Å and none at 5.15 Å)", "energy_meV_per_magnetic_atom": -4.7}, {"order": "spins opposed in half of the Mn–Mn pairs at 3.56 Å, none at 3.60 Å and all at 5.15 Å", "energy_meV_per_magnetic_atom": -3.5}, {"order": "spins opposed in half of the Mn–Mn pairs at 3.56 Å, none at 3.60 Å and none at 5.15 Å", "energy_meV_per_magnetic_atom": -1.6}, {"order": "parallel spins", "energy_meV_per_magnetic_atom": 0}]}, "ground_state": {"method": "r²SCAN+U", "program": "dft", "energy_above_hull_meV_per_atom": 71}, "notes_on_the_results": {"notes": ["By their coarse meshes of k-points, the list's energies can be several meV off.", "The crystal lies 71 meV per atom above another structure of this formula, one from the Materials Project in space group R-3.", "Spins are opposed in all of the Mn–Mn pairs at 3.56 Å and in none at 3.60 Å. The spins form alternating (100) layers, 2.6 Å apart. The pairs that O bridges at over 140° are Mn–O–Mn at 3.56 Å (141°), all opposed.", "This is the lowest state found from 18 collinear starts. The list's distances and energies, per Mn, are from rougher runs with fewer k-points, on the structure relaxed from parallel spins. With the two compared states relaxed and with the full k-points, this state lies 6.2 meV per Mn below parallel spins. The list leaves out further states, from +2.2 up."]}}